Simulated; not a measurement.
{"formula": "NaAgZrTe3", "space_group": "P2_1/m", "property": "Bader charges", "method": {"name": "r²SCAN+rVV10, with Bader's analysis of the density", "program": "our DFT code", "known_error": "In our tests on over 100 crystals, our DFT code's and VASP's mean charges of an element differed by 0.01 e in the median, and by about 0.3 e at most, in perchlorates, where our DFT code's match a calculation with all the electrons."}, "notes": ["Sites are numbered by element in the order of the structure's list, and are given only where an element's atoms differ by 0.05 e or more.", "A Bader charge is not an oxidation state: in a salt it's usually smaller, and in an alloy it also counts how the atoms share the space.", "Our own script averages the atoms' charges, and gives any maximum of the density on a bond between two like atoms of a non-metal or metalloid to those atoms.", "The values leave out spin–orbit coupling.", "The remaining notes are on the crystal's structure and ground state.", "The ground state's two gaps alone don't show whether spin–orbit coupling has inverted the bands.", "r²SCAN+rVV10 puts Cu's and Ag's filled d levels too high, so such a compound's gap is typically 0.6 to 1.1 eV too narrow, and can close.", "With spin–orbit coupling a gap in r²SCAN+rVV10 is usually too narrow, unless the bands are inverted, so it needn't be nearer the real one than the gap without."], "values": {"mean_charges_e": {"Na": 0.86, "Ag": -0.01, "Zr": 1.8, "Te": -0.89}, "charges_of_unlike_sites_e": {"Te1": -0.86, "Te2": -1.06, "Te3": -0.73}, "mean_basin_volumes_Å3": {"Na": 10.4, "Ag": 20.8, "Zr": 15.1, "Te": 40.5}}, "structure": {"cell": {"a": 8.224, "b": 4.146, "c": 10.254, "beta": 106.16}, "sites": [["Na", "2e", 0.2415, 0.25, 0.288], ["Ag", "2e", 0.08, 0.25, 0.5945], ["Zr", "2e", 0.6917, 0.25, 0.1762], ["Te", "2e", 0.0764, 0.25, 0.8614], ["Te", "2e", 0.5735, 0.25, 0.868], ["Te", "2e", 0.7126, 0.25, 0.4582]], "relaxed_in": "r²SCAN+rVV10", "starting_structure": "a calculated one, made by putting other elements into a structure from the Materials Project or the Crystallography Open Database and relaxing it with the learned potential PET-OMat"}, "ground_state": {"method": "r²SCAN+rVV10", "program": "our DFT code", "energy_above_hull_meV_per_atom": 0, "magnetic_order": "none"}, "run_times": {"this_property": ["Our DFT code, r²SCAN+rVV10 single point with Bader charges (12 atoms, 120 k-points): 20 s on 16 vCPUs (Intel Xeon)."]}}